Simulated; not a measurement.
{"molecule": "Al(iBu)", "what": "The cross section and rate for the ionisation of isobutylaluminium by electrons, with its polarisability, in the gas", "formula": "C4H9Al", "ligands": {"iBu": "isobutyl"}, "about": "Each species is calculated as one molecule in vacuum, in its lowest form found. Molecules are chosen to fill series, and some have never been made.", "series": ["The ions of AlX, in the gas", "The ions of AlHₙ(iBu), in the gas", "The ions of AlMeₙ(iBu), in the gas", "The ions of Al(iBu)ₙ, in the gas", "The ions of Al(iBu)Clₙ, in the gas"], "method": {"structure": "The lowest form found of the neutral, a singlet, from starts that the learned potential OrbMol-v2 proposed. It was relaxed in ωB97X-D3(BJ), in PySCF.", "cross_section": "The binary-encounter-Bethe (BEB) model of Kim and Rudd (Phys. Rev. A 50, 3954), a formula with no fitted constant, on the binding and kinetic energies of Hartree–Fock orbitals from PySCF 2.15.1. Those are in def2-TZVP. The level with the largest share (96%) of the orbital that ωB97X-D3(BJ)'s ion lacks is moved to ωB97M-V's vertical ionisation energy, as is any that lies above that, and the others keep Hartree–Fock's energies, which are often too deep. The rates depend strongly on those levels, so they're rougher than the peak. It's the total over all the ions that a collision gives, but leaves out excitation followed by autoionisation. Orbitals of like energies are listed together. Atoms beyond Ne have that basis uncontracted, and SBKJC core potentials, after Huo and Kim (Chem. Phys. Lett. 319, 576). Ionisation from those cores is left out.", "on_G₀W₀'s_levels": "The same sum, on ωB97X-D3(BJ)'s orbitals in that basis, with their binding energies from PySCF's G₀W₀ (density-fitted, by analytic continuation), and with no level moved. Each estimates a band of the photoelectron spectrum, without spin–orbit coupling, though beyond about 20 eV a real band often breaks up into satellites. Levels that DFT puts deeper than 40 eV only keep DFT's energies, and are marked so. A level's make-up is Löwdin's, in the free atoms' orbitals.", "dipole_and_polarisability": "ωB97M-V without its VV10 term, in PySCF, with all electrons in x2c-TZVPPall and diffuse functions. The polarisability is the electronic part alone, from the dipole in small static fields."}, "checks_against_measurements": ["On 13 measured peak cross sections of main-group molecules (etchants, CO2 and halides of Si, Ga, Ge and Sn), BEB on Hartree–Fock's levels is off by a mean of 1.54 Å² (20.6%), and it misses the limits that were set beforehand (20% in values, 50% in their differences, and 85% of those with the right sign). Its mean signed error is -9.8%, and its largest is 3.71 Å². Its differences between related molecules are 38% off, and 10 of the 11 that are clearly not zero have the right sign. On those 13, BEB on G₀W₀'s levels is off by 22.7%, and misses the limits too. On 7 more (alcohols, oxides of nitrogen and C2H2), which are too few to judge, the two are off by 12.5% and 20.6%, or 16.1% and 19.5% with a rough value for SiMe4.", "The rates, and the cross sections away from the peak, aren't checked.", "On 240 measured photoelectron bands up to 20 eV, of 50 small closed-shell molecules with no metal (matched in order), G₀W₀ is off by a mean of 0.24 eV (1.6%) and at most 1.0 eV, which passes the limit of 3% that was set beforehand. On 58 measured first bands of closed shells, many with heavy atoms, G₀W₀ is off by a mean of 0.15 eV (1.3%) and at most 0.5 eV, which passes the limit of 3% that was set beforehand. Radicals' aren't checked.", "On 16 measured polarisabilities (of hydrides, halides, three metallocenes and OsO4), ωB97M-V is off by a mean of 0.31 Å³ (3.6%), which passes the limit of 6% that was set beforehand, as do its trends. It had no case like this one, so this counts as unchecked."], "vertical_ionisation_energy_eV": {"ωB97M-V": 7.32, "PBE0-D3(BJ)": 7.2, "r²SCAN-D4": 7.12, "B2GP-PLYP-D3(BJ)": 7.27, "CCSD(T)": 7.46}, "Hartree–Fock_orbitals_[binding_eV,kinetic_eV,electrons]": [[7.3, 14.5, 2, "moved to the ionisation energy"], [12.0, 21.8, 2], [12.6, 33.3, 4], [13.4, 27.4, 2], [13.8, 28.0, 2], [14.7, 26.5, 2], [16.0, 25.6, 4], [17.2, 23.7, 2], [20.7, 32.6, 2], [24.6, 34.0, 2], [25.3, 34.7, 2], [29.3, 34.3, 2], [305.1, 435.9, 8]], "BEB_cross_section_Å²": {"8 eV": 0.297, "10 eV": 1.17, "12 eV": 1.89, "15 eV": 3.54, "20 eV": 6.81, "30 eV": 11.2, "50 eV": 14.3, "70 eV": 14.7, "100 eV": 13.9, "200 eV": 10.6, "500 eV": 6.02, "1000 eV": 3.6}, "its_peak": {"eV": 64, "Å²": 14.7}, "BEB_rate_coefficient_for_Maxwellian_electrons_m³_per_s": {"kT = 2 eV": {"value": 1.2e-15, "with_the_methods'_highest_and_lowest_ionisation_energies": [1.1e-15, 1.4e-15]}, "kT = 3 eV": {"value": 6.2e-15, "with_the_methods'_highest_and_lowest_ionisation_energies": [5.8e-15, 6.8e-15]}, "kT = 5 eV": {"value": 2.9e-14, "with_the_methods'_highest_and_lowest_ionisation_energies": [2.8e-14, 3e-14]}, "kT = 10 eV": {"value": 1.2e-13, "with_the_methods'_highest_and_lowest_ionisation_energies": [1.2e-13, 1.2e-13]}}, "on_G₀W₀'s_levels": {"G₀W₀_levels_[binding_eV,kinetic_eV,electrons,make-up]": [[7.5, 17.2, 2, "37% Al 3s, 30% Al 3p"], [11.4, 24.0, 2, "49% C 2p, 29% Al 3s"], [11.8, 30.7, 2, "67% C 2p, 22% H 1s"], [11.9, 34.3, 2, "74% C 2p, 23% H 1s"], [12.6, 27.2, 2, "62% C 2p, 29% H 1s"], [13.0, 28.7, 2, "57% C 2p, 41% H 1s"], [13.9, 27.0, 2, "59% C 2p, 38% H 1s"], [15.0, 26.1, 4, "68% C 2p, 28% H 1s"], [16.0, 24.2, 2, "69% C 2p, 25% H 1s"], [18.6, 33.2, 2, "35% C 2p, 31% H 1s"], [21.5, 34.8, 2, "48% C 2s, 28% H 1s"], [22.4, 35.5, 2, "48% C 2s, 34% H 1s"], [25.3, 35.0, 2, "64% C 2s, 21% H 1s"], [279.2, 435.5, 8, "99% C 1s", "DFT's"]], "BEB_cross_section_Å²": {"8 eV": 0.175, "10 eV": 0.932, "12 eV": 1.67, "15 eV": 3.69, "20 eV": 7.41, "30 eV": 12.3, "50 eV": 15.6, "70 eV": 15.9, "100 eV": 15.0, "200 eV": 11.4, "500 eV": 6.47, "1000 eV": 3.87}, "its_peak": {"eV": 64, "Å²": 16.0}, "BEB_rate_coefficient_for_Maxwellian_electrons_m³_per_s": {"kT = 2 eV": 1.1e-15, "kT = 3 eV": 5.9e-15, "kT = 5 eV": 3e-14, "kT = 10 eV": 1.3e-13}, "agreement": "Its first level, at 7.53 eV, is 3% above ωB97M-V's vertical ionisation energy. Its peak is 9% above that on Hartree–Fock's levels, and its rate at kT = 3 eV is 4% below theirs."}, "in_ωB97M-V": {"dipole_moment_D": 0.97, "mean_polarisability_Å³": 14.3}, "atoms_in_ωB97X-D3(BJ)_Å": "Al 0.000 0.000 0.000; C -1.504 2.946 0.331; C -2.345 1.694 0.608; C -3.023 1.205 -0.677; C -1.472 0.581 1.215; H -0.711 2.736 -0.412; H -2.115 3.769 -0.073; H -1.010 3.306 1.248; H -3.146 1.982 1.316; H -3.629 0.304 -0.491; H -3.681 1.974 -1.113; H -2.272 0.945 -1.449; H -1.032 0.919 2.175; H -2.095 -0.300 1.470", "run_times": ["ωB97X-D3(BJ) relaxations of a neutral species, with its vibrations, and its single points in four functionals and with spin–orbit coupling, and its ions at that structure, its Hartree–Fock orbitals and its dipole in small fields, in PySCF (14 atoms): 517 s on 4 vCPUs (AMD EPYC).", "ωB97X-D3(BJ) single points of a neutral and its cation, with the neutral's Hartree–Fock orbitals and G0W0 levels, in PySCF (14 atoms): 75 s on 4 vCPUs (Intel Xeon)."]}